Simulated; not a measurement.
{"formula": "Co3Al9Si", "space_group": "P6_3/mmc", "property": "phonon-limited electrical resistivity", "method": {"name": "Harmonic phonons and their coupling to the electrons by linear response in r²SCAN, without spin–orbit coupling, and then the Boltzmann equation, whose result our own script scales to the converged plasma energy", "program": "dft", "known_error": "In our tests it gave 0.35 to 1.6 times the measured resistivities of 37 compounds, and typically 0.85 times."}, "notes": ["The mesh of phonons stands for a supercell 15 Å wide. The electrons' smearing of 0.4 eV, with which the phonons were calculated, can hide a weak charge-density wave. For the sums over the Fermi surface, the phonons and their coupling were interpolated onto a much denser mesh.", "The resistivity that is given without an axis is the inverse of the conductivity's mean over directions, the mean free path is a mean too, and the plasma energy a root mean square.", "The mean free path isn't scaled to the converged plasma energy, and its convergence with the mesh for the Fermi surface wasn't checked. With an eighth of the points on the mesh for the Fermi surface, the resistivity comes out within 1%, and the wire's differs by under 1%. The full mesh's density of states is within 3% of the converged one. The phonons' own mesh wasn't refined.", "In our tests on 20 superconductors, λ in r²SCAN was typically 1.5 times the value inferred from experiment.", "The remaining notes are on the crystal's structure and ground state.", "r²SCAN puts the magnetic metals Cr, Fe and Co too low in energy beside many of their compounds, so one that has been made can seem unstable, most of all where that element is among its competing phases."], "structure": {"cell": {"a": 7.39, "c": 7.389}, "sites": [["Co", "6h", 0.1209, 0.2418, 0.25], ["Al", "6h", 0.4594, 0.9188, 0.25], ["Al", "12k", 0.2021, 0.4042, 0.5625], ["Si", "2a", 0, 0, 0]], "relaxed_in": "r²SCAN", "starting_structure": "a guess, made by putting other elements into another crystal's structure, and relaxing or resizing it with learned potentials"}, "values": {"resistivity_300K_microohm_cm": 16, "resistivity_by_axis_300K_microohm_cm": {"a": 15, "c": 19}, "resistivity_rise_300K_percent_per_K": 0.41, "resistivity_77K_microohm_cm": 1.3, "resistivity_of_8nm_wire_along_best_of_three_axes_300K_microohm_cm": 38, "current_weighted_mean_free_path_300K_nm": 15, "drude_lifetime_300K_fs": 24, "electronic_thermal_conductivity_by_wiedemann_franz_300K_W_per_m_K": 46, "plasma_energy_eV": 3.6, "plasma_energy_by_axis_eV": {"a": 3.7, "c": 3.2}, "root_mean_square_fermi_speed_1e6_m_per_s": 0.53, "states_of_both_spins_at_fermi_level_per_eV_per_atom": 0.23, "electron_phonon_coupling_lambda": 0.21, "transport_electron_phonon_coupling": 0.2, "phonon_energy_below_which_half_of_the_transport_coupling_lies_meV": 30, "phonon_energy_below_which_half_of_the_resistivity_at_77K_lies_meV": 22}, "ground_state": {"method": "r²SCAN", "program": "dft", "energy_above_hull_meV_per_atom": 8, "magnetic_order": "none"}, "notes_on_the_results": {"notes": ["In μΩ cm, the resistivity is 1207 times the transport coupling, λ_tr, over the square of the plasma energy in eV, times 0.88 for how fully 300 K excites the phonons, and times 0.95 for the rest: the current favours the states that scatter least, and the bands change within kT of the Fermi level. The rise with temperature and the value at 77 K are by Ziman's formula, which at 77 K lay 10 to 80% above the full Boltzmann equation in our tests.", "The wire is a square one along a, the best of three directions at right angles, whose walls scatter every electron diffusely. Wires in other directions may differ: in our two tests on cubic metals, they gave up to 7% more in NiAl, and about twice as much in ReO₃."]}, "run_times": {"this_property": ["r²SCAN single point (26 atoms, 3×3×3 k-mesh): 11 s on 4 vCPUs (Intel Xeon).", "r²SCAN single point (26 atoms, 7×7×7 k-mesh): 15 s on 16 vCPUs (Intel Xeon).", "r²SCAN relaxation (26 atoms, 5×5×5 k-mesh, 2 steps): 6 s on 16 vCPUs (Intel Xeon).", "r²SCAN DFPT electron–phonon coupling with its ground state, Boltzmann resistivity and Eliashberg equations (26 atoms, 4×4×4 k-mesh, 2×2×2 q-mesh, 12×12×12 fine k- and q-mesh): 41 min on 60 vCPUs (Intel Xeon).", "Together these used 41 vCPU-hours."]}}